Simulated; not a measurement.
{"material": "amorphous SiO₂/largely crystalline HfO₂ with an oxide layer of 75% Al and 25% B", "family": "dipole layers between amorphous silica and largely crystalline hafnia", "design": {"dopant": "Al", "codopant": "B", "share": 25}, "added_cations_1e14_per_cm2": {"Al": 5.44, "B": 1.81}, "method": "Learned potentials made this structure. NEP89 quenched the two films, and PET-MAD relaxed them, and then, with every mass set to 25 u, melted the middle of the stack at 5000 K, held it at 3200 K for 4.5 ps, cooled it to 1400 K in 9 ps and then to 100 K, and relaxed it. r²SCAN at 500 eV (PAW, Γ point, dipole correction) then relaxed it for up to 12 steps, towards 0.12 eV/Å. Atoms tagged 0 stayed where the potentials put them, and those tagged 2 moved as one body. The undoped stacks' and crystalline oxides' values were calculated beforehand in the DFT code, with the same PAW files. A threshold shift is the vacuum step of a blank, which is the same stack with a layer of HfO₂, less this stack's.", "check_against_measurements": "This method missed its check: for six elements, differences between mean shifts were 0.32 V off, where 0.25 was allowed and predicting no change gives 0.44. That supports a large change's direction, and not its size. The other quantities are unchecked. Measured with Al alone, in other stacks: +40 mV for each 10¹⁴/cm² (Suarez-Segovia et al., IEEE Electron Device Letters), and +0.12 V for 0.56 nm of its oxide (Zheng et al., IEEE Transactions on Electron Devices, 2022). No measured shift was compared for B.", "limits": "There is no silicon channel, gate metal or fixed charge, and the layer was put at the interface by hand. The potentials have no explicit long-range electrostatics. PET-MAD's energies favour large dipoles more than r²SCAN's do, so it probably exaggerates differences between layers. The slab's free faces can set its gap. The melt's height is fixed by an assumed volume for each oxide, which the added thickness mostly repeats.", "note": "This is one small glass. Its step scatters from glass to glass by 0.6 to 1.2 V, depending on the layer, so only the mean of many is a prediction. A state's shares are as the DFT code divides it among the atoms, and another division would give other shares.", "zero_of_the_shifts": "The blank only adds HfO₂ to HfO₂, which should shift nothing, yet its vacuum step lies 0.26 ± 0.05 V from that of the stack with no layer, for an unknown cause. So the zero of these shifts is unsure by about that much, and those from the blank were mostly more negative than the measured ones.", "threshold_shift_of_all_cells_V": {"mean": 0.13, "standard_error": 0.077, "cells": 128, "mean_from_the_stack_with_no_layer": 0.394}, "r2SCAN": {"vacuum_step_hafnia_less_silica_eV": -2.506, "slab_gap_eV": 3.388, "highest_filled_state_shares": {"O": 0.96, "Si": 0.03, "Hf": 0.0, "Al": 0.01, "B": 0.0}, "lowest_empty_state_shares": {"O": 0.39, "Si": 0.01, "Hf": 0.6, "Al": 0.0, "B": 0.0}, "threshold_shift_V": 1.167, "largest_force_left_eV_per_angstrom": 0.064, "dopants": {"Al": {"effective_coordination_number": 4.09, "oxygen_bond_angstrom": 1.798, "share_of_its_oxygens_on_Si": 0.35, "share_of_its_oxygens_on_Hf": 0.5}, "B": {"effective_coordination_number": 2.79, "oxygen_bond_angstrom": 1.366, "share_of_its_oxygens_on_Si": 0.0, "share_of_its_oxygens_on_Hf": 0.5}}, "Si_O_Si_bridges": 39, "oxygens_on_one_Si": 19, "O_O_bonds": 0}, "structure_from_the_learned_potentials": {"cell_angstrom": [10.5, 10.5, 29.0], "elements": "O Si O O O O Si O O O Si O O O Si O O Si O Si O Si O O O Si O Si Si O Si Si O O O O Si O O O O O Si O O O O O Si Si Si Si O O O O O O O O Si O O Si Si Si O O Si O Si O Hf O O O Hf Hf Hf O O O Hf Hf O O O Hf Hf O O Hf O O O O Hf O O Hf Hf Hf O O O O O O Hf O Hf O O O O O Hf O Hf Hf O Hf O Hf O O O O O O Hf O Hf O O O O O Hf Hf O O O O Al Al O Al O O O O B O O Al O O B O O Al O Al", "tags": "10101111011001011011101010001011110111000010000100101010010000010110110022222221112212211212111112211222112221112121212121212121221122121211121111111111111111111111", "positions_angstrom": [[8.008, 0.693, 11.292], [9.276, 6.598, 9.104], [3.789, 8.493, 13.442], [2.996, 5.014, 5.387], [7.149, 3.207, 10.763], [7.453, 6.169, 15.048], [0.076, 2.838, 12.406], [3.951, 9.317, 19.824], [1.563, 6.036, 7.118], [8.49, 5.874, 10.427], [3.208, 10.012, 13.397], [9.256, 2.443, 7.671], [2.486, 1.594, 9.111], [7.779, 10.249, 13.768], [8.118, 1.306, 7.56], [5.107, 8.778, 11.207], [3.547, 6.629, 11.464], [5.619, 5.34, 8.658], [3.922, 4.334, 12.523], [4.366, 10.159, 10.66], [0.722, 3.801, 13.508], [3.418, 9.474, 7.641], [2.858, 2.971, 14.902], [8.483, 7.932, 8.586], [6.823, 4.802, 17.869], [4.455, 5.193, 6.09], [5.246, 6.572, 5.728], [1.819, 4.564, 6.454], [3.7, 1.661, 15.472], [4.248, 5.209, 7.748], [5.749, 5.776, 18.736], [1.787, 2.908, 9.904], [9.53, 3.74, 11.557], [9.922, 1.531, 13.12], [0.328, 7.123, 9.05], [6.272, 8.943, 15.952], [2.958, 8.535, 18.81], [2.808, 4.166, 10.191], [0.644, 3.569, 8.959], [4.739, 2.2, 7.804], [10.146, 8.079, 6.676], [4.772, 8.794, 7.065], [6.557, 5.682, 13.786], [6.522, 4.073, 8.139], [7.016, 1.912, 6.526], [3.622, 9.763, 9.244], [6.17, 6.789, 8.186], [5.418, 0.919, 10.648], [5.922, 2.996, 7.048], [5.887, 7.631, 6.812], [6.952, 1.568, 10.504], [8.675, 8.676, 7.16], [3.234, 10.465, 11.833], [8.685, 10.321, 7.209], [1.179, 2.357, 11.29], [0.257, 4.085, 6.351], [2.465, 3.141, 6.976], [5.659, 6.811, 13.08], [2.119, 8.528, 7.494], [7.323, 1.287, 8.975], [10.026, 3.853, 7.805], [3.101, 0.407, 6.908], [5.366, 3.873, 5.788], [4.533, 7.665, 12.252], [0.922, 7.451, 7.557], [8.124, 4.451, 11.274], [7.465, 4.966, 12.679], [9.201, 5.213, 8.205], [3.831, 5.048, 11.094], [5.224, 5.19, 10.213], [3.167, 1.871, 7.656], [7.318, 8.254, 6.322], [9.876, 2.448, 22.084], [8.521, 9.452, 23.544], [3.27, 5.948, 23.554], [8.52, 5.947, 23.545], [9.889, 5.946, 22.077], [7.219, 4.195, 23.183], [9.888, 9.449, 22.075], [7.04, 5.794, 19.993], [2.01, 2.364, 19.182], [9.631, 9.209, 19.765], [1.974, 7.697, 23.184], [7.226, 7.698, 23.175], [6.096, 7.349, 18.41], [8.462, 0.712, 21.594], [6.071, 2.45, 23.612], [1.383, 9.936, 16.136], [7.822, 7.674, 19.634], [3.212, 4.19, 21.603], [7.704, 1.016, 15.625], [1.966, 0.7, 23.191], [5.054, 2.315, 16.033], [2.093, 7.157, 19.035], [6.886, 9.471, 19.8], [9.386, 4.421, 18.198], [5.814, 9.325, 17.824], [0.818, 2.448, 23.613], [5.741, 4.195, 21.799], [3.393, 0.855, 19.344], [3.284, 4.132, 19.466], [4.636, 5.948, 22.081], [0.493, 4.195, 21.801], [6.081, 5.953, 23.604], [10.075, 0.085, 15.925], [4.405, 2.542, 19.909], [3.225, 7.7, 21.599], [5.74, 0.702, 21.799], [4.624, 2.449, 22.09], [9.682, 2.571, 20.024], [0.09, 7.742, 18.758], [4.357, 5.249, 17.76], [6.082, 9.446, 23.605], [9.492, 8.178, 14.7], [5.751, 7.699, 21.787], [7.11, 2.202, 19.428], [7.219, 0.701, 23.182], [2.663, 0.924, 16.517], [4.636, 9.45, 22.083], [8.14, 9.418, 15.707], [3.262, 2.451, 23.572], [2.75, 6.22, 17.074], [8.463, 4.189, 21.595], [0.291, 2.989, 18.306], [0.829, 5.951, 23.608], [1.136, 7.754, 16.507], [3.27, 9.451, 23.555], [10.377, 5.391, 15.697], [0.492, 0.702, 21.8], [3.211, 0.712, 21.604], [7.982, 3.94, 19.571], [5.566, 4.53, 14.571], [1.968, 4.195, 23.19], [8.513, 2.45, 23.563], [9.802, 6.416, 19.935], [0.503, 7.698, 21.79], [4.59, 5.651, 19.983], [8.476, 7.7, 21.59], [8.257, 0.614, 19.36], [8.445, 5.29, 16.534], [9.396, 1.55, 17.866], [0.828, 9.445, 23.606], [1.808, 4.692, 18.082], [7.812, 9.958, 17.669], [3.764, 4.352, 14.213], [6.429, 2.984, 15.197], [3.768, 8.105, 17.449], [9.038, 0.142, 12.501], [1.805, 9.663, 18.439], [8.092, 3.426, 15.818], [6.7, 1.995, 13.745], [4.779, 0.478, 18.063], [10.197, 8.246, 13.365], [2.567, 5.373, 15.24], [0.668, 7.297, 13.414], [0.3, 6.966, 15.08], [0.318, 2.814, 16.234], [9.88, 9.129, 12.44], [7.325, 0.957, 14.263], [4.054, 0.6, 14.284], [8.905, 7.313, 17.687], [9.267, 1.828, 16.103], [1.816, 9.901, 14.252], [1.126, 3.993, 15.144]]}, "structure_after_r2SCAN": {"cell_angstrom": [10.5, 10.5, 29.0], "elements": "O Si O O O O Si O O O Si O O O Si O O Si O Si O Si O O O Si O Si Si O Si Si O O O O Si O O O O O Si O O O O O Si Si Si Si O O O O O O O O Si O O Si Si Si O O Si O Si O Hf O O O Hf Hf Hf O O O Hf Hf O O O Hf Hf O O Hf O O O O Hf O O Hf Hf Hf O O O O O O Hf O Hf O O O O O Hf O Hf Hf O Hf O Hf O O O O O O Hf O Hf O O O O O Hf Hf O O O O Al Al O Al O O O O B O O Al O O B O O Al O Al", "tags": "10101111011001011011101010001011110111000010000100101010010000010110110022222221112212211212111112211222112221112121212121212121221122121211121111111111111111111111", "positions_angstrom": [[8.219, 0.867, 11.242], [9.276, 6.598, 9.104], [3.935, 8.538, 13.415], [2.996, 5.014, 5.387], [7.175, 3.256, 10.737], [7.615, 6.3, 14.946], [0.149, 2.912, 12.378], [4.238, 9.36, 19.589], [1.563, 6.036, 7.118], [8.51, 5.904, 10.429], [3.374, 10.06, 13.35], [9.256, 2.443, 7.671], [2.486, 1.594, 9.111], [7.902, 10.296, 13.61], [8.118, 1.306, 7.56], [5.15, 8.741, 11.124], [3.565, 6.599, 11.518], [5.619, 5.34, 8.658], [4.1, 4.264, 12.462], [4.447, 10.153, 10.615], [0.929, 3.915, 13.338], [3.418, 9.474, 7.641], [3.03, 3.027, 14.829], [8.483, 7.932, 8.586], [7.049, 4.791, 17.665], [4.455, 5.193, 6.09], [5.246, 6.572, 5.728], [1.819, 4.564, 6.454], [3.876, 1.724, 15.41], [4.248, 5.209, 7.748], [6.013, 5.802, 18.518], [1.786, 2.898, 9.891], [9.576, 3.771, 11.537], [9.981, 1.681, 13.252], [0.328, 7.123, 9.05], [6.462, 8.988, 15.757], [3.212, 8.555, 18.631], [2.798, 4.155, 10.223], [0.644, 3.569, 8.959], [4.739, 2.2, 7.804], [10.146, 8.079, 6.676], [4.772, 8.794, 7.065], [6.685, 5.759, 13.734], [6.522, 4.073, 8.139], [7.016, 1.912, 6.526], [3.622, 9.763, 9.244], [6.17, 6.789, 8.186], [5.535, 0.882, 10.682], [5.922, 2.996, 7.048], [5.887, 7.631, 6.812], [7.03, 1.611, 10.503], [8.675, 8.676, 7.16], [3.344, 10.499, 11.798], [8.685, 10.321, 7.209], [1.151, 2.29, 11.249], [0.257, 4.085, 6.351], [2.465, 3.141, 6.976], [5.754, 6.837, 13.007], [2.119, 8.528, 7.494], [7.323, 1.287, 8.975], [10.026, 3.853, 7.805], [3.101, 0.407, 6.908], [5.366, 3.873, 5.788], [4.594, 7.663, 12.205], [0.922, 7.451, 7.557], [8.17, 4.473, 11.243], [7.568, 4.986, 12.664], [9.201, 5.213, 8.205], [3.862, 5.03, 11.085], [5.236, 5.212, 10.206], [3.167, 1.871, 7.656], [7.318, 8.254, 6.322], [10.16, 2.471, 21.835], [8.805, 9.475, 23.296], [3.554, 5.971, 23.306], [8.804, 5.97, 23.297], [10.172, 5.97, 21.828], [7.503, 4.218, 22.935], [10.172, 9.472, 21.827], [7.318, 5.831, 19.764], [2.242, 2.427, 18.974], [9.89, 9.229, 19.527], [2.258, 7.72, 22.936], [7.509, 7.721, 22.927], [6.345, 7.374, 18.186], [8.746, 0.735, 21.345], [6.355, 2.473, 23.364], [1.56, 9.998, 16.058], [8.078, 7.72, 19.399], [3.496, 4.213, 21.354], [7.881, 1.069, 15.465], [2.25, 0.723, 22.943], [5.228, 2.404, 15.94], [2.366, 7.166, 18.84], [7.137, 9.503, 19.593], [9.632, 4.468, 17.977], [6.032, 9.357, 17.629], [1.102, 2.471, 23.365], [6.025, 4.219, 21.551], [3.626, 0.905, 19.07], [3.533, 4.159, 19.217], [4.92, 5.971, 21.833], [0.776, 4.218, 21.552], [6.364, 5.976, 23.355], [10.267, 0.114, 15.759], [4.649, 2.574, 19.657], [3.509, 7.723, 21.351], [6.024, 0.725, 21.551], [4.908, 2.472, 21.842], [9.942, 2.584, 19.779], [0.357, 7.752, 18.546], [4.602, 5.311, 17.536], [6.366, 9.47, 23.357], [9.715, 8.234, 14.514], [6.035, 7.723, 21.539], [7.355, 2.222, 19.244], [7.503, 0.724, 22.934], [2.843, 1.009, 16.491], [4.92, 9.473, 21.835], [8.333, 9.45, 15.514], [3.546, 2.474, 23.324], [3.003, 6.282, 16.871], [8.747, 4.212, 21.346], [0.524, 3.031, 18.057], [1.113, 5.975, 23.359], [1.348, 7.8, 16.344], [3.554, 9.474, 23.307], [10.593, 5.473, 15.489], [0.776, 0.725, 21.552], [3.495, 0.735, 21.356], [8.232, 3.959, 19.338], [5.733, 4.608, 14.538], [2.251, 4.218, 22.942], [8.796, 2.473, 23.314], [10.089, 6.417, 19.712], [0.787, 7.722, 21.542], [4.867, 5.66, 19.756], [8.76, 7.723, 21.342], [8.517, 0.658, 19.118], [8.687, 5.353, 16.33], [9.586, 1.634, 17.605], [1.112, 9.468, 23.358], [2.045, 4.742, 17.842], [8.042, 9.973, 17.465], [3.971, 4.382, 14.136], [6.614, 3.041, 15.086], [3.994, 8.174, 17.244], [9.222, 0.27, 12.444], [2.028, 9.67, 18.306], [8.306, 3.5, 15.591], [6.778, 2.029, 13.631], [5.043, 0.534, 17.839], [10.458, 8.384, 13.205], [2.765, 5.452, 15.048], [0.937, 7.442, 13.233], [0.54, 7.046, 14.878], [0.521, 2.873, 16.003], [10.139, 9.316, 12.328], [7.435, 0.999, 14.126], [4.221, 0.638, 14.246], [9.149, 7.336, 17.484], [9.486, 1.88, 15.807], [1.98, 9.982, 14.192], [1.339, 4.077, 14.972]]}, "run_times": ["melt and quench of 2 cells with the learned potential PET-MAD, 64 runs (164 atoms): 2,180 to 7,327 s each on 4 vCPUs (AMD EPYC, Intel Xeon).", "r²SCAN relaxation, 128 runs (164 atoms): 112 to 1,046 s each on 16 vCPUs (AMD EPYC, Intel Xeon).", "HSE06 single point, 4 runs (164 atoms): 366 to 703 s each on 16 vCPUs (AMD EPYC)."]}